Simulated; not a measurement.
{"series": "O as an interstitial at the grain boundaries of MoSi2 (C11b)", "what_changes": "the boundary", "about": "These values are gathered from the members' own records, and the series may have further members that aren't given here. A pair of members is compared in the methods that have both. The methods disagree on it if two put it in opposite orders, each by more than any stated margin, and it's otherwise too close to tell if one is within that margin. Signs are counted likewise. A percentage is null where the mean size is within the margin. Agreement between methods doesn't show that they're right.", "quantities": [{"quantity": "segregation energy, in eV: the guest's lowest form at the boundary less its lowest in the bulk, so negative where it's bound", "methods_and_checks": ["r²SCAN relaxations, from a learned potential's search, with the other methods as single points on those structures, scaled to their own lattices. They're at 0 K, with one guest in a small periodic cell. A guest is kept to its named sort of site, in the bulk too, though it may prefer another. In our tests on 6 cases in conducting compounds, twice the area moved the lowest segregation energy by 0.03 eV on average (3% of the mean size, and at most 0.05 eV), and the change in the work of separation by 0.02 eV on average (2% of the mean size, and at most 0.03 eV). Harder searches on other potentials found a form over 0.05 eV lower, in the bulk or at the boundary, in 1 of 20 random cases, and on the faces in 1 of 20. The wider cells were of NiAl, RuAl and TiN, the searches were in those, ZrN and TaN, and neither had a silicide or an antisite. An added guest in a conducting compound has many forms. The perfect crystal's energy, from which a segregation energy counts, is corrected to a cell of 432 sites, by a method's own change there, or else by that of r²SCAN (or RPBE, for RPBE+D4). In MoSi2 and WSi2 a defect's energy can converge slowly with the cell's size. So a weak binding's sign may differ at a lower coverage. Too few measurements could be compared to pass or fail our segregation energies in conducting compounds. Against the only one, a loosely measured free energy in NiAl, r²SCAN bound the guest too strongly, by 438% of the measured size."], "members": [{"member": "(103)[010] symmetric tilt boundary", "r²SCAN": -1.27, "PBEsol": -1.09, "RPBE": -1.09}, {"member": "(211) twin boundary", "note": "In PBEsol, at the boundary, there's no value. Another form or spin state lies over 0.05 eV below r²SCAN's lowest there, in that method.", "r²SCAN": -2.13, "RPBE": -1.81}, {"member": "(112)[1-10] symmetric tilt boundary", "r²SCAN": -1.94, "PBEsol": -1.81, "RPBE": -1.76}, {"member": "(114)[1-10] symmetric tilt boundary", "r²SCAN": -2.78, "PBEsol": -2.48, "RPBE": -2.51}], "agreement": {"margin": 0.05, "all methods": {"on_each_member's_sign": {"agree": 4, "disagree": 0}, "on_each_pair's_order": {"agree": 5, "disagree": 0, "too_close_to_tell": 1}}, "RPBE against r²SCAN": {"on_each_member's_sign": {"agree": 4, "disagree": 0}, "on_each_pair's_order": {"agree": 5, "disagree": 0, "too_close_to_tell": 1}, "mean_difference": 0.237, "mean_absolute_difference_as_percent_of_the_mean_size": 11.7, "mean_absolute_difference_in_changes_between_members_as_percent_of_their_mean_size": 10.8}, "PBEsol against r²SCAN": {"on_each_member's_sign": {"agree": 3, "disagree": 0}, "on_each_pair's_order": {"agree": 3, "disagree": 0}, "mean_difference": 0.203, "mean_absolute_difference_as_percent_of_the_mean_size": 10.2, "mean_absolute_difference_in_changes_between_members_as_percent_of_their_mean_size": 11.3}}}, {"quantity": "change in the ideal work of separation, in eV for each guest, when the boundary is parted into two free faces, with the guest in its lowest form on or just under either face", "methods_and_checks": ["r²SCAN relaxations, from a learned potential's search, with the other methods as single points on those structures, scaled to their own lattices. They're at 0 K, with one guest in a small periodic cell. A guest is kept to its named sort of site, in the bulk too, though it may prefer another. In our tests on 6 cases in conducting compounds, twice the area moved the lowest segregation energy by 0.03 eV on average (3% of the mean size, and at most 0.05 eV), and the change in the work of separation by 0.02 eV on average (2% of the mean size, and at most 0.03 eV). Harder searches on other potentials found a form over 0.05 eV lower, in the bulk or at the boundary, in 1 of 20 random cases, and on the faces in 1 of 20. The wider cells were of NiAl, RuAl and TiN, the searches were in those, ZrN and TaN, and neither had a silicide or an antisite. An added guest in a conducting compound has many forms. Too few measurements could be compared to pass or fail our changes to cohesion in conducting compounds. r²SCAN had the right sign for 0 of 2 guests that mechanical tests find to strengthen NiAl's boundaries, or for 2 of 2 with the guest left where the cut finds it. No other compound was checked."], "members": [{"member": "(103)[010] symmetric tilt boundary", "r²SCAN": -3.4, "PBEsol": -3.23, "RPBE": -3.31}, {"member": "(211) twin boundary", "note": "In PBEsol, at the boundary, there's no value. Another form or spin state lies over 0.05 eV below r²SCAN's lowest there, in that method.", "r²SCAN": -2.83, "RPBE": -3.0}, {"member": "(112)[1-10] symmetric tilt boundary", "r²SCAN": -2.63, "PBEsol": -2.55, "RPBE": -2.69}, {"member": "(114)[1-10] symmetric tilt boundary", "note": "In r²SCAN, on the faces, the cell without the guest is magnetic, which may be an artefact. So its faces are metastable, and the value of a guest that disturbs them is unsure by up to about 0.4 eV.", "r²SCAN": -2.24, "PBEsol": -2.14, "RPBE": -2.33}], "agreement": {"margin": 0.05, "all methods": {"on_each_member's_sign": {"agree": 4, "disagree": 0}, "on_each_pair's_order": {"agree": 6, "disagree": 0}}, "RPBE against r²SCAN": {"on_each_member's_sign": {"agree": 4, "disagree": 0}, "on_each_pair's_order": {"agree": 6, "disagree": 0}, "mean_difference": -0.0575, "mean_absolute_difference_as_percent_of_the_mean_size": 3.7, "mean_absolute_difference_in_changes_between_members_as_percent_of_their_mean_size": 22.0}, "PBEsol against r²SCAN": {"on_each_member's_sign": {"agree": 3, "disagree": 0}, "on_each_pair's_order": {"agree": 3, "disagree": 0}, "mean_difference": 0.117, "mean_absolute_difference_as_percent_of_the_mean_size": 4.2, "mean_absolute_difference_in_changes_between_members_as_percent_of_their_mean_size": 7.8}}}]}